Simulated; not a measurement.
{"title": "The resistivity that dilute C adds to Pt2Si", "method": "Plane-wave PAW DFT in our DFT code, at 570 eV with a Fermi–Dirac smearing of 0.1 eV. In a small cell of 81 sites, r²SCAN relaxed each defect from one or more shaken starts with no symmetry, and the lowest end was searched for lower electronic and magnetic states in each functional but LAK, which is run without spin, and only where r²SCAN finds no moment. A moment that gains under 0.01 eV is dropped. That form, and up to two within 0.2 eV of it, were then relaxed with their symmetry held in a large cell of 216 sites at the crystal's own lattice, which chose between them. The resistivity is that of a lone defect in the infinite metal, to all orders in the large cell's self-consistent potential (on 3×3×3 k-points), and is averaged over its equivalent sites and orientations. One at.% is one defect for each 100 of the crystal's atoms. PBEsol, RPBE and LAK take the same structure, scaled to their own volume of the crystal. It's the cold, dilute limit, with no phonons, clusters or Kondo effect, and with no spin–orbit coupling unless that is named.", "our tests": "In our r²SCAN tests on about ten symmetric defects in six good metals, a denser mesh or a smearing of 0.04 eV changed the resistivity by at most 2%, and a cell of half the size by at most 4% (or 5% for one very weak scatterer). On 28 impurities' places, about twice as many fresh starts of the same kinds found nothing lower by more than about 0.01 eV, but other kinds of start often did. The functionals' spread is no bound on the error. Every guest between the sites also had a separate search, which began with it in a host atom's place. That found a lower form for about one in twelve, all in compounds, and their records give that form or tell of it. About half of all the guests between the sites also had a wider search in VASP, which led to a form lower than ours for about 4% of them, so some of the rest probably have one too. Where H, B, C, N, O, F, P, S, Cl or Ar stands for a host atom, it was also searched from farther off that site. That found a lower form or pair at about one site in five, as their records say. Other guests had that search only in a few roomy hosts. About 600 of the searched sites also had a wider search in VASP, which led to a still lower form or pair at about 4% of them, so some of the rest probably have one too.", "lab check": "This method passed its lab check on elemental metals. The main method differed from the measured residual resistivities of 67 solutes and vacancies, in 12 elemental metals, by 30% on average, where our limit for passing is 35%. The 6 vacancies were off by a factor of 1.6 on average (5 too high), and the 12 solutes in cobalt by a factor of 1.6 on average (11 too low). The worst was a magnetic solute, too low by a factor of 4.9 in r²SCAN, but within a quarter in three other functionals. The main method differed from 6 less certain values, among them Ru's only two, by a factor of 2.3 on average. We found no measurement for Rh, Ir or a compound.", "host": {"formula": "Pt2Si", "structure": "space group I4/mmm", "space group": "I4/mmm (139)", "a, b and c in r²SCAN, Å": [3.945, 3.945, 5.954]}, "defects": [{"defect": "C between the sites", "the added resistivity in the dilute limit, in µΩ·cm per at.%, as a mean over directions": {"r²SCAN": 9.5, "PBEsol": 9.36, "RPBE": 10.1, "LAK": 9.71}, "the methods' range, as % of their mean": 8, "that resistivity along each axis, in r²SCAN": {"a": 11.3, "c": 5.85}, "that resistivity from the small cell, in r²SCAN": {"relaxed": 9.82, "relaxed, with spin–orbit coupling": 11.5}, "the relaxed defect, in r²SCAN": {"nearest atoms' distances from it, Å (and those of their sites in the perfect crystal)": ["1 Si at 1.78 (1.02)", "4 Pt at 2.14 (2.07)"], "largest move of a host atom, Å": 0.76, "swelling of the crystal at a fixed number of sites, Å³, from the stress": 11.2, "Bader charge, e": -1.15, "host atoms' median Bader charges, e": {"Si": 1.61, "Pt": -0.8}}, "search": {"starts": 7, "of which ended in this form": 4, "next lowest ends, in r²SCAN": [{"eV higher, in the large cell": 0.03, "nearest atoms": {"Si": 1, "Pt": 4}, "shortest distance, Å": 1.77}]}, "doubts": ["Some of these results are doubtful; see the notes after them."], "notes_on_the_results": {"doubts": ["A host atom has moved 0.76 Å from its site, so the name says only how the defect began, and the method is less reliable for it.", "Spin–orbit coupling, which these values lack, raises the small cell's by 17%.", "Another form lies within 0.04 eV, and may be the real one."]}}, {"defect": "C bound to a vacancy on the Si site", "the added resistivity in the dilute limit, in µΩ·cm per at.%, as a mean over directions": {"r²SCAN": 6.17, "PBEsol": 6.08, "RPBE": 6.22, "LAK": 6.27}, "the methods' range, as % of their mean": 3, "that resistivity along each axis, in r²SCAN": {"a": 7.29, "c": 3.93}, "that resistivity from the small cell, in r²SCAN": {"relaxed": 7.14, "with the host's atoms left on their sites": 7.27, "relaxed, with spin–orbit coupling": 8.78}, "the relaxed defect, in r²SCAN": {"nearest atoms' distances from it, Å (and those of their sites in the perfect crystal)": ["1 Pt at 1.99 (1.73)", "1 Pt at 2.06 (2.25)", "2 Pt at 2.09 (2.38)"], "largest move of a host atom, Å": 0.31, "distance from the site's middle, Å": 0.75, "swelling of the crystal at a fixed number of sites, Å³, from the stress": -2.9, "Bader charge, e": -0.37, "host atoms' median Bader charges, e": {"Si": 1.6, "Pt": -0.8}}, "search": {"starts": 6, "of which ended in this form": 3, "next lowest ends, in r²SCAN": [{"eV higher, in the small cell": 0.21, "nearest atoms": {"Pt": 4}, "shortest distance, Å": 2.05}]}, "doubts": ["Some of these results are doubtful; see the notes after them."], "notes_on_the_results": {"doubts": ["The small cell's value is 16% higher, so the large one's may not have converged.", "Spin–orbit coupling, which these values lack, raises the small cell's by 23%."]}}, {"defect": "C begun on the Pt site, with a host atom displaced", "the added resistivity in the dilute limit, in µΩ·cm per at.%, as a mean over directions": {"r²SCAN": 20.5, "PBEsol": 20.7, "RPBE": 21.0, "LAK": 20.6}, "the methods' range, as % of their mean": 2, "that resistivity along each axis, in r²SCAN": {"a": 25.8, "c": 9.83}, "that resistivity from the small cell, in r²SCAN": {"relaxed": 20.6, "with the host's atoms left on their sites": 23.5, "relaxed, with spin–orbit coupling": 23.3}, "the relaxed defect, in r²SCAN": {"nearest atoms' distances from it, Å (and those of their sites in the perfect crystal)": ["1 Si at 1.90 (1.87)", "1 Si at 1.95 (3.09)", "1 Si at 2.02 (2.53)", "1 Pt at 2.25 (2.20)", "1 Pt at 2.28 (2.42)"], "largest move of a host atom, Å": 1.15, "distance from the site's middle, Å": 0.78, "swelling of the crystal at a fixed number of sites, Å³, from the stress": -6.0, "Bader charge, e": -1.93, "host atoms' median Bader charges, e": {"Si": 1.6, "Pt": -0.8}}, "search": {"starts": 8, "of which ended in this form": 2, "next lowest ends, in r²SCAN": [{"eV higher, in the large cell": 0.06, "nearest atoms": {"Si": 2, "Pt": 2}, "shortest distance, Å": 1.86}, {"eV higher, in the large cell": 0.14, "nearest atoms": {"Si": 2, "Pt": 2}, "shortest distance, Å": 1.81}]}, "doubts": ["Some of these results are doubtful; see the notes after them."], "notes_on_the_results": {"doubts": ["A host atom has moved 1.15 Å from its site, so the name says only how the defect began, and the method is less reliable for it."]}}], "where it sits": {"about": "Each place's energy over the lowest one's, in eV, with any host atom that it replaces returned to the crystal. Vibrations are left out, and this doesn't say how much dissolves. The energies depend on the host's chemical potentials, and are given at the two outer bounds, where one of its own point defects costs nothing. A compound that forms a second phase first can stop an eV or more short of either. A functional is left out if those defects lack it, or if in it they would form by themselves. A place that is lowest at both bounds is lowest at any composition, and otherwise these don't settle it.", "at the bound that is rich in Pt": {"between the sites": {"r²SCAN": 0.95, "PBEsol": 1.09, "RPBE": 0.85}, "bound to a vacancy on the Si site": {"r²SCAN": 0.0, "PBEsol": 0.0, "RPBE": 0.0}, "begun on the Pt site, with a host atom displaced": {"r²SCAN": 1.53, "PBEsol": 1.8, "RPBE": 1.45}}, "at the bound that is rich in Si": {"between the sites": {"r²SCAN": 0.95, "PBEsol": 0.84, "RPBE": 0.79}, "bound to a vacancy on the Si site": {"r²SCAN": 3.05, "PBEsol": 2.83, "RPBE": 2.71}, "begun on the Pt site, with a host atom displaced": {"r²SCAN": 0.0, "PBEsol": 0.0, "RPBE": 0.0}}, "halfway between those": {"between the sites": {"r²SCAN": 0.19, "PBEsol": 0.07, "RPBE": 0.1}, "bound to a vacancy on the Si site": {"r²SCAN": 0.76, "PBEsol": 0.52, "RPBE": 0.63}, "begun on the Pt site, with a host atom displaced": {"r²SCAN": 0.0, "PBEsol": 0.0, "RPBE": 0.0}}}, "series": ["The resistivity of C between the sites in conductors for wiring", "The resistivity of foreign atoms between the sites of Pt2Si", "The resistivity of C in place of an atom in conductors for wiring", "The resistivity of foreign atoms on the Si site of Pt2Si", "The resistivity of foreign atoms on the Pt site of Pt2Si"], "structures, in r²SCAN": {"crystal": {"primitive vectors, Å": [[-3.9455, 0.0, 0.0], [0.0, 3.9455, 0.0], [1.9727, -1.9727, -2.9772]], "atoms, Å": ["Si 0 0 0", "Pt -1.9727 0 -1.4886", "Pt 0 1.9727 -1.4886"], "supercell, in primitive vectors": [[-3, -3, 0], [-3, 3, 0], [-5, -2, -4]]}, "C between the sites": {"place in the crystal, Å": [-0.723, 3.223, 0.0], "nearest atoms, from there": ["C 0 0 0", "Si 1.258 1.258 0", "Pt -1.24 0.71 1.589", "Pt 0.71 -1.24 1.589", "Pt -1.24 0.71 -1.589", "Pt 0.71 -1.24 -1.589", "Si -3.184 0.714 0", "Si 0.714 -3.184 0", "Pt 2.751 0.74 1.725", "Pt 0.74 2.751 1.725", "Pt 0.74 2.751 -1.725", "Pt 2.751 0.74 -1.725", "Si -1.268 -1.268 -3.04", "Si -1.268 -1.268 3.04", "Pt -1.249 -3.216 1.499", "Pt -3.216 -1.249 1.499", "Pt -3.216 -1.249 -1.499", "Pt -1.249 -3.216 -1.499", "Si -1.288 2.702 -3.057", "Si 2.702 -1.288 -3.057", "Si 2.702 -1.288 3.057", "Si -1.288 2.702 3.057", "Pt 2.68 -3.206 1.501", "Pt -3.206 2.68 1.501", "Pt -3.206 2.68 -1.501", "Pt 2.68 -3.206 -1.501", "Si -3.207 -3.207 0"]}, "C bound to a vacancy on the Si site": {"place in the crystal, Å": [0.0, 0.0, 0.0], "nearest atoms, from there": ["C 0 0.669 0.347", "Pt -1.776 0.048 1.248", "Pt 1.776 0.048 1.248", "Pt 0 1.803 -1.376", "Pt 0 -2.013 1.416", "Pt 0 -1.993 -1.53", "Pt 1.992 -0.049 -1.577", "Pt -1.992 -0.049 -1.577", "Pt 0 2.141 1.681", "Si -3.908 0.006 -0.043", "Si 3.908 0.006 -0.043", "Si 0 -3.942 -0.035", "Si 0 3.979 -0.006", "Si -1.93 -1.922 2.912", "Si 1.93 -1.922 2.912", "Si -1.953 1.958 -2.968", "Si 1.953 1.958 -2.968", "Si -1.966 -2.002 -2.984", "Si 1.966 -2.002 -2.984", "Si -2.025 1.958 3.013", "Si 2.025 1.958 3.013", "Pt -3.884 -1.922 1.458", "Pt 3.884 -1.922 1.458", "Pt -3.907 1.958 1.465", "Pt 3.907 1.958 1.465", "Pt -1.94 3.915 -1.486", "Pt 1.94 3.915 -1.486"]}, "C begun on the Pt site, with a host atom displaced": {"place in the crystal, Å": [-1.973, 0.0, -1.489], "nearest atoms, from there": ["C -0.768 -0.13 0.06", "Si 0.968 -0.006 0.928", "Si -0.06 -1.5 -1.241", "Si 0.042 1.924 -1.498", "Si -1.889 -0.018 1.595", "Pt -1.936 1.828 -0.088", "Pt 1.954 1.935 0.027", "Pt 1.971 -1.943 0.018", "Pt -2.081 -1.959 0.036", "Pt 0.016 0.048 -3.075", "Pt 0.057 0.005 3.135", "Pt -0.024 -3.879 -0.03", "Pt -0.008 3.916 -0.008", "Pt 3.931 0.004 0.038", "Pt 1.944 -1.948 -2.904", "Pt -4.009 -0.005 0.014", "Pt -1.945 -1.944 -2.933", "Pt 1.974 -1.951 2.929", "Pt 1.977 1.952 2.947", "Pt -1.962 1.971 2.984", "Pt 2.005 1.984 -2.975", "Pt -1.982 1.977 -3.01", "Pt -1.97 -1.993 3.018", "Si -1.96 3.88 1.46", "Si 1.958 -3.92 1.466", "Si 1.97 3.919 1.487", "Si 3.943 -1.953 -1.453"]}}, "run_times": ["r²SCAN relaxation of the perfect crystal in our DFT code (3 atoms): 18 s on 8 vCPUs (AMD EPYC).", "r²SCAN relaxations from several starts, without symmetry, in our DFT code, 3 runs (81 to 82 atoms): 1,521 to 3,842 s each on 16 vCPUs (AMD EPYC, Intel Xeon 6975P-C).", "r²SCAN relaxation in our DFT code, 2 runs (217 atoms): 572 to 1,120 s each on 16 vCPUs (AMD EPYC, Intel Xeon Platinum 8488C).", "r²SCAN search for lower electronic states in our DFT code, 3 runs (81 to 82 atoms): 697 to 1,330 s each on 16 vCPUs (AMD EPYC 9755, Intel Xeon, Intel Xeon 6975P-C).", "PBEsol stresses of the perfect crystal, for its volume, in our DFT code (3 atoms): 26 s on 8 vCPUs (AMD EPYC).", "PBEsol search for lower electronic states in our DFT code, 3 runs (81 to 82 atoms): 181 to 304 s each on 16 vCPUs (AMD EPYC, Intel Xeon).", "RPBE stresses of the perfect crystal, for its volume, in our DFT code (3 atoms): 25 s on 8 vCPUs (AMD EPYC).", "RPBE search for lower electronic states in our DFT code, 3 runs (81 to 82 atoms): 343 to 477 s each on 16 vCPUs (Intel Xeon, Intel Xeon 6975P-C).", "r²SCAN residual resistivity in our DFT code, in which at least one calculation stopped for want of memory, 2 runs: 70 to 434 s each on 16 vCPUs (AMD EPYC, AMD EPYC 9R45).", "r²SCAN residual resistivity in our DFT code, 2 runs (216 to 217 atoms): 38 to 42 s each on one H100.", "PBEsol residual resistivity in our DFT code, in which at least one calculation stopped for want of memory, 2 runs: 500 to 623 s each on 16 vCPUs (Intel Xeon, Intel Xeon 6975P-C).", "PBEsol residual resistivity in our DFT code, 2 runs (216 to 217 atoms): 26 to 30 s each on one H100.", "RPBE residual resistivity in our DFT code (217 atoms): 720 s on 16 vCPUs (Intel Xeon 6975P-C).", "LAK stresses of the perfect crystal, for its volume, in our DFT code (3 atoms): 37 s on 8 vCPUs (AMD EPYC).", "LAK residual resistivity in our DFT code, in which at least one calculation stopped for want of memory, 3 runs: 185 to 1,156 s each on 16 vCPUs (AMD EPYC 9755, Intel Xeon 6975P-C, Intel Xeon Platinum 8259CL).", "LAK residual resistivity in our DFT code, 3 runs (216 to 217 atoms): 40 to 45 s each on one H100.", "r²SCAN residual resistivity in our DFT code, 6 runs (81 to 216 atoms): 191 to 1,144 s each on 16 vCPUs (Intel Xeon, Intel Xeon 6975P-C, Intel Xeon Platinum 8375C).", "r²SCAN+SOC residual resistivity in our DFT code, in which at least one calculation stopped for want of memory, 3 runs: 127 to 1,020 s each on 16 vCPUs (AMD EPYC, Intel Xeon, Intel Xeon 6975P-C).", "r²SCAN+SOC residual resistivity in our DFT code, 3 runs (81 to 82 atoms): 47 to 66 s each on one H100.", "r²SCAN single point on the perfect supercell in our DFT code, 2 runs (81 to 216 atoms): 21 to 80 s each on 16 vCPUs (AMD EPYC, Intel Xeon).", "PBEsol single point on the perfect supercell in our DFT code (216 atoms): 33 s on 16 vCPUs (AMD EPYC).", "RPBE single point on the perfect supercell in our DFT code (216 atoms): 37 s on 16 vCPUs (AMD EPYC).", "r²SCAN stresses of the perfect crystal, for its volume, in our DFT code (3 atoms): 28 s on 8 vCPUs (AMD EPYC).", "r²SCAN relaxation in our DFT code, in which at least one calculation stopped for want of memory, 4 runs: 134 to 2,274 s each on 16 vCPUs (AMD EPYC, AMD EPYC 9755, AMD EPYC 9R45, Intel Xeon).", "r²SCAN relaxation in our DFT code, 4 runs (216 atoms): 35 to 41 s each on one H100.", "PBEsol residual resistivity in our DFT code (216 atoms): 913 s on 16 vCPUs (Intel Xeon 6975P-C).", "RPBE residual resistivity in our DFT code, in which at least one calculation stopped for want of memory, 2 runs: 144 to 1,871 s each on 16 vCPUs (Intel Xeon, Intel Xeon 6975P-C).", "RPBE residual resistivity in our DFT code, 2 runs (216 atoms): 32 to 33 s each on one H100."]}